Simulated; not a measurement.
{"formula": "CsAg2MnCl6", "space_group": "P-1", "property": "magnetic ground state among collinear orders", "method": {"name": "r²SCAN+U+rVV10 (U = 1.7 eV on Mn)", "program": "dft", "known_error": "On oxides and halides with a U in our tests, it told rightly whether a magnet has a net moment or is an antiferromagnet in 158 of 184, missed measured ordered moments by 0.3 μB on average, and gave an order to 10 of 11 that really have none. Its competing phases and elements may have used any of our builds. Put on one zero, their energies agreed within 0.13 meV per atom in nine of ten, but about one magnetic run in fifty ended in another state."}, "notes": ["The moments are spins alone, and a site's is that within a sphere whose radius is about 0.4 of its atom's shortest bond.", "A label such as Cl1 counts that element's sites, in the structure's order."], "caution": "Some of these results are doubtful; see the notes after them.", "structure": {"cell": {"a": 6.514, "b": 6.456, "c": 8.947, "alpha": 87.29, "beta": 66.58, "gamma": 62.94}, "sites": [["Cs", "1a", 0, 0, 0], ["Ag", "2i", 0.3353, 0.8211, 0.4974], ["Mn", "1g", 0, 0.5, 0.5], ["Cl", "2i", 0.1711, 0.5683, 0.6901], ["Cl", "2i", 0.1526, 0.7487, 0.3134], ["Cl", "2i", 0.4351, 0.132, 0.3363]], "relaxed_in": "r²SCAN+U+rVV10 (U = 1.7 eV on Mn)", "starting_structure": "a calculated one from the Alexandria database"}, "values": {"magnetic_order": "antiferromagnetic", "kind_of_order_is_decided_in_this_method": true, "net_moment_μB_per_formula_unit": 0.0, "site_moments_μB": {"Ag": [0.21, -0.21], "Mn": [4.47, -4.47], "Cl1": [0.1, -0.1], "Cl2": [0.1, -0.1], "Cl3": [0.08, -0.08]}, "list_of_orders": [{"order": "the ground state's order (spins opposed in all of the Mn–Mn pairs at 6.46 Å, all at 6.51 Å and none at 8.73 Å)", "energy_meV_per_magnetic_atom": -6.2}, {"order": "spins opposed in all of the Mn–Mn pairs at 6.46 Å, none at 6.51 Å and all at 8.73 Å", "energy_meV_per_magnetic_atom": -4.7}, {"order": "spins opposed in all of the Mn–Mn pairs at 6.46 Å, none at 6.51 Å and none at 8.73 Å", "energy_meV_per_magnetic_atom": -4.7}, {"order": "spins opposed in all of the Mn–Mn pairs at 6.46 Å, all at 6.51 Å and all at 8.73 Å", "energy_meV_per_magnetic_atom": -4.6}, {"order": "parallel spins", "energy_meV_per_magnetic_atom": 0}]}, "ground_state": {"method": "r²SCAN+U+rVV10", "program": "dft", "energy_above_hull_meV_per_atom": 71}, "notes_on_the_results": {"notes": ["By their coarse meshes of k-points, the list's energies can be several meV off.", "The crystal's relaxation moved far from the starting structure.", "Spins are opposed in all of the Mn–Mn pairs at 6.46 Å and in all at 6.51 Å. The spins form alternating (111) layers, 5.1 Å apart. With its spins parallel, the net moment is 4.00 μB per formula unit, which counts the spin outside the spheres too.", "This is the lowest state found from 21 collinear starts. The list's distances and energies, per Mn, are from rougher runs with fewer k-points, on the structure relaxed from parallel spins. With the full k-points, and relaxed only where that promised a gain, this state lies 4.3 meV per Mn below parallel spins. Relaxing this order promised next to no gain, so its structure is the one to which the parallel start relaxed. The list leaves out further states, from −2.7 up.", "The electrons with a U may settle in several states, and this is the lowest that a search found in this cell.", "The crystal comes out as a metal with its U, which suits insulators: a U favours moments, and an order of charges or orbitals that would open a gap can be missed."]}}